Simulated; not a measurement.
{"formula": "K2Ge(IO3)6", "space_group": "R-3", "property": "large polarons", "method": {"name": "r²SCAN, by Fröhlich's model and Feynman's solution of it, from the band masses, the Born charges and the vibrations at Γ", "program": "dft", "known_error": "In our tests on six simple semiconductors and halides, the electrons' coupling lay within 20% of the value that follows from measurements in five (listed by Devreese, arXiv:cond-mat/0004497) and was half of it in CuCl (whose measured phonon we took from memory), and holes, edges of d or f bands and compounds of Pb, Bi or Po weren't tested."}, "notes": ["Spin–orbit coupling is left out. Where an edge is made of the levels of I, other than s levels, it can change that carrier's mass severalfold, and the other values change with the mass.", "Masses are in electron masses, at the polar phonons' energy from each band edge, and α is the Fröhlich coupling. The model leaves out short-range forces, which can trap a carrier whatever its α.", "Here k is in the reciprocal vectors of the cell that is given.", "The remaining notes are on the crystal's structure and ground state.", "The gap in r²SCAN is typically 20 to 30% too narrow, by our tests."], "structure": {"cell": {"a": 11.167, "c": 11.394}, "sites": [["K", "6c", 0, 0, 0.3244], ["Ge", "3a", 0, 0, 0], ["I", "18f", 0.0208, 0.4104, 0.7742], ["O", "18f", 0.0532, 0.5716, 0.3611], ["O", "18f", 0.0641, 0.5362, 0.1205], ["O", "18f", 0.0794, 0.1556, 0.1013]], "relaxed_in": "r²SCAN", "starting_structure": "a measured one from the Crystallography Open Database"}, "values": {"electron_frohlich_coupling": 3.59, "electron_polaron_binding_meV": 168, "electron_polaron_mass_m_e": 2.8, "hole_frohlich_coupling": 12.2, "hole_polaron_binding_meV": null, "hole_polaron_mass_m_e": null, "mean_longitudinal_polar_phonon_meV": 45}, "ground_state": {"method": "r²SCAN", "program": "dft", "energy_above_hull_meV_per_atom": 0, "magnetic_order": "none"}, "notes_on_the_results": {"notes": ["ε∞ is 3.93 and ε₀ is 12.5, and 1/ε∞ − 1/ε₀, as a mean over directions, is 0.174. The longitudinal polar modes that screen most lie between 15 and 101 meV. One mean stands for them only roughly.", "Electrons, at the zone-boundary point k = (0, 1, 0.5): the conductivity mass is 1.3, and α uses ⟨√m⟩² = 1.2. Summed over the polar modes, α is 3.59, and with a mean phonon of 44 meV the length √(ħ/2mω) is 8.4 Å. The polaron is bound by 168 meV, and its mass is 2.8.", "Holes, at a point near k = (0.59, −0.3, 0.06): the conductivity mass is 11, and α uses ⟨√m⟩² = 14. Summed over the polar modes, α is 12.24, and with a mean phonon of 44 meV the length √(ħ/2mω) is 2.5 Å. The polaron is bound by 820 meV, and its mass is 4800. With the band's anisotropy, the coupling adds to the polaron's mass, to first order, as α = 15.56 would in a round band. By direction and band, the masses run from about 3.7 to 65 or more, so one mass stands for them only roughly. The polaron's binding and mass count as no value, since so strongly coupled a carrier may well trap itself and hop, which a large polaron's model doesn't describe.", "Each band within 0.12 eV of an edge is calculated out to 0.4 Å⁻¹ from it, and interpolated smoothly between the calculated directions. The conductivity mass is from the carriers' mean squared speed in those bands, by Boltzmann's weights. Their kT is set to two fifths of the phonons' energy, so that a parabolic band's current would be carried at that energy.", "For the coupling and the range of masses, a band is taken as a parabola in each direction, which understates α and the polaron's mass where it flattens further out. Where it doesn't reach the phonons' energy, the parabola is fitted where it comes nearest to that, and is rough. In the coupling, a split-off band counts by its Boltzmann factor at 300 K, or is left out if it's over 0.04 eV away and flat in some direction. A polaron's mass is the conductivity mass times the factor that Feynman's whole solution gives for the ellipsoid that best fits its band."]}, "run_times": {"this_property": ["r²SCAN DFPT Γ-point phonons, permittivity and Born charges with their ground state (27 atoms, 3×3×3 k-mesh, further k-points of its own for the field's response): 81 s on 16 vCPUs (Intel Xeon).", "r²SCAN single point with band energies, 2 runs (27 atoms, 3×3×3 k-mesh): 14 s (bands at 77 k-points) and 35 s (bands at 393 k-points) on 16 vCPUs (AMD EPYC).", "r²SCAN single point with band energies (27 atoms, 3×3×3 k-mesh, bands at 1 k-point): 15 s on 4 vCPUs (Intel Xeon).", "Together these used 36 vCPU-minutes."]}}